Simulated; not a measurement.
{"formula": "ReTe2", "space_group": "P-1", "property": "quasiparticle band gap", "method": {"name": "G₀W₀ from r²SCAN with the DFT code's correction for the incomplete basis, without phonons or spin–orbit coupling, but for the values that name the coupling", "program": "The DFT code, with the basis correction from", "known_error": "In our tests on 13 compounds of Ru, Pd, Os, Ir or Pt, G₀W₀ from r²SCAN with the basis correction and the self-energy's diagonal alone missed 8 measured band gaps by 0.1 eV on average (by 13% in the median) and by 0.3 at worst, and was too wide in 5 and too narrow in 3. It lay from 0.12 eV below to 0.54 eV above the 5 measured optical gaps, which excitons can lower, and differed from them by 10% in the median. Spin–orbit coupling was included in those tests. No compound of Re was in those tests."}, "notes": ["For the gap with spin–orbit coupling, each band edge is moved as the coupling moves it in r²SCAN.", "Coordinates of k are in the reciprocal axes of the conventional cell."], "values": {"band_gap_eV": 0.92, "gap_type": "indirect", "valence_top_at": "near k = (0.26, 0.15, 0.13)", "conduction_bottom_at": "near k = (−0.27, 0.4, 0.16)", "least_direct_gap_eV": 1.26, "least_direct_gap_at": "near k = (0.33, 0.17, 0.14)", "numerical_error_eV": 0.26, "quasiparticle_weight_at_valence_top": 0.77, "quasiparticle_weight_at_conduction_bottom": 0.75, "gap_between_the_same_states_in_r²SCAN_eV": 0.55, "gap_between_the_same_states_with_bare_exchange_eV": 5.2, "band_gap_with_spin_orbit_eV": 0.87, "least_direct_gap_with_spin_orbit_eV": 1.21}, "structure": {"cell": {"a": 7.047, "b": 7.173, "c": 7.476, "alpha": 71.29, "beta": 76.75, "gamma": 60.98}, "sites": [["Re", "2i", 0.0109, 0.2981, 0.0035], ["Re", "2i", 0.4241, 0.3204, 0.0112], ["Te", "2i", 0.1128, 0.359, 0.2929], ["Te", "2i", 0.1659, 0.85, 0.185], ["Te", "2i", 0.3411, 0.6799, 0.7449], ["Te", "2i", 0.3784, 0.1228, 0.7865]], "relaxed_in": "r²SCAN+rVV10", "starting_structure": "a calculated one from the Materials Project"}, "ground_state": {"method": "r²SCAN+rVV10", "program": "dft", "energy_above_hull_meV_per_atom": 60, "band_gap_eV": 0.53, "band_gap_with_spin_orbit_eV": 0.48, "magnetic_order": "none"}, "notes_on_the_results": {"notes": ["G₀W₀ starts from r²SCAN without rVV10, whose gap on this structure is 0.54 eV.", "On 24 k-points, with the screening and the empty bands cut off at 100 eV, G₀W₀'s gap is an unconverged 1.07 eV between the final edge states. Extrapolating the mesh, from 8 and 24 points, changes that by −0.03 eV. The DFT code's own correction for the incomplete basis, taken from two further runs on that finer mesh, one without it and one with it and with the program's own choice of bands and screening cutoff, changes it by −0.12 eV. An edge lies between the mesh's points, where the correction is interpolated. The numerical error is about ±0.26 eV, mostly from the basis. The basis's share of that error isn't measured for this crystal, but is taken as 40% of the correction, and at least 0.25 eV.", "The compact d levels of Re converge very slowly with the basis in GW, so where they form a band edge, the gap rests on the DFT code's correction for that basis, and may be off by a few tenths of an eV. Its accuracy isn't established for Re, where the error may be larger.", "As is usual, this G₀W₀ takes only the self-energy's diagonal, and linearises the quasiparticle equation. The weights Z are from the runs without the basis correction.", "The DFT code gives the quasiparticle levels and their correction for the basis, and our own scripts extrapolate them in k-points and interpolate them onto a denser mesh of k-points."]}, "run_times": {"this_property": ["G₀W₀@r²SCAN quasiparticle energies with their ground state (12 atoms, 2×2×2 k-mesh, 802 bands, 100 eV screening cutoff): 43 s on 4 vCPUs (AMD EPYC).", "G₀W₀@r²SCAN quasiparticle energies with their ground state (12 atoms, 24 k-points, 802 bands, 100 eV screening cutoff): 40 s on 16 vCPUs (AMD EPYC).", "r²SCAN+rVV10 single point with band energies, 2 runs (12 atoms, 100 k-points): 9 s (bands at 5 k-points) and 11 s (bands at 10 k-points) on 16 vCPUs (AMD EPYC).", "G₀W₀@r²SCAN quasiparticle energies without the basis correction, with their ground state (12 atoms, 24 k-points, 802 bands, 100 eV screening cutoff): 2.8 min on 4 vCPUs (Intel Xeon).", "G₀W₀@r²SCAN quasiparticle energies with the basis correction, with their ground state (12 atoms, 24 k-points, 508 bands, 100 eV screening cutoff): 2.6 min on 4 vCPUs (Intel Xeon).", "r²SCAN single point, 2 runs (12 atoms): 8 s (36 k-points) and 58 s (140 k-points) on 4 vCPUs.", "r²SCAN single point with band energies, 2 runs (12 atoms, 100 k-points): 30 s (bands at 45 k-points) and 36 s (bands at 246 k-points) on 4 vCPUs.", "r²SCAN single point with band energies (12 atoms, 100 k-points, bands at 75 k-points): 10 s on 16 vCPUs (AMD EPYC).", "r²SCAN+SOC single point with band energies (12 atoms, 60 k-points, with a search for the band edges over many further k-points): 28 s on 16 vCPUs (AMD EPYC).", "r²SCAN single point with band energies (12 atoms, 100 k-points, bands at 5 k-points): 11 s on 16 vCPUs (AMD EPYC).", "Together these used 63 vCPU-minutes."]}}